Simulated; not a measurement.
{"formula": "Ga3AlO6", "space_group": "P-1", "property": "point defect", "of": {"defect": "Al vacancy"}, "method": {"name": "HSE06 supercell at one k-point, with the atoms held where r²SCAN left them after a search in PBEsol, and corrected for its size", "program": "VASP 6.6.1, with our DFT code for the band gap and the permittivities, and pydefect 0.10.1 for the correction", "known_error": "This sort of defect wasn't checked systematically, but donors' levels deeper than 0.1 eV were 0.3 eV from measured ones on average, and anion vacancies' 0.5 eV; it binds localised holes less deeply than our study in r²SCAN, by up to 2 eV in the widest gaps."}, "notes": ["Charges from +3 to −3 were calculated, in a supercell of 100 atoms whose images lie 10.4 Å apart. There, at one mean-value k-point, away from Γ, VASP relaxed 63 defect structures with PBEsol, and then, with r²SCAN, the best at each charge that the defect held. A relaxation stops, often at its first step in the second functional, once it is predicted to gain under 4 meV more in the first or 8 meV in the second, and that gain is counted. One that runs out of steps may have up to 50 meV left. The size correction (after Kumagai and Oba) uses a static permittivity of 9.2 to 11.9 by axis.", "At a charge of −1 or above, the vacancy's holes can bond the anions around it in many ways. So further starting structures brought those anions together, or moved one towards the empty site. The most promising new structures, if any, were also relaxed in r²SCAN, and count where it finds them clearly lower. A still lower one isn't ruled out.", "Only the nearest neighbours are listed, so longer bonds may be left out.", "The remaining notes are on the crystal's structure and ground state.", "The gap in r²SCAN is typically 20 to 30% too narrow, by our tests."], "caution": "Some of these results are doubtful; see the notes after them.", "structure": {"cell": {"a": 6.001, "b": 6.244, "c": 6.498, "alpha": 71.31, "beta": 62.51, "gamma": 76.06}, "sites": [["Ga", "2i", 0.0764, 0.3186, 0.1892], ["Ga", "2i", 0.1054, 0.1787, 0.7049], ["Ga", "2i", 0.401, 0.8149, 0.2957], ["Al", "2i", 0.4206, 0.6808, 0.8207], ["O", "2i", 0.0618, 0.6551, 0.0613], ["O", "2i", 0.1294, 0.9929, 0.248], ["O", "2i", 0.2335, 0.3286, 0.3884], ["O", "2i", 0.2851, 0.6709, 0.6145], ["O", "2i", 0.3706, 0.998, 0.7633], ["O", "2i", 0.4497, 0.352, 0.9365]], "relaxed_in": "r²SCAN", "starting_structure": "an ordered model of a disordered alloy, made by putting other elements into a structure from the Materials Project or the Crystallography Open Database and relaxing it with the learned potential PET-OMat"}, "values": {"host_band_gap_eV": 4.63, "stable_charges": null, "transition_levels": [{"charges": "+2/+1", "above_valence_band_eV": null, "below_conduction_band_eV": null}, {"charges": "+1/-2", "above_valence_band_eV": null, "below_conduction_band_eV": null}, {"charges": "-2/-3", "above_valence_band_eV": 2.21, "below_conduction_band_eV": 2.42}]}, "ground_state": {"method": "r²SCAN", "program": "our DFT code", "energy_above_hull_meV_per_atom": 3, "magnetic_order": "none"}, "notes_on_the_results": {"notes": ["VASP then ran HSE06 on five of the defect's structures and on the perfect cell, with the atoms held. Those are the states that were stable in r²SCAN or might become so, and the hybrid hasn't tested any other charge. The valence-band top is the perfect cell's highest level, moved by r²SCAN's step from its k-point to the true top, and the gap of 4.6 eV is HSE06's by our DFT code.", "As the Fermi level rises through the gap, the defect's charge seems to go from +2 to +1, then −2, then −3. (+2/+1) isn't settled, and came out 0.86 eV above the valence-band top and 3.77 eV below the conduction-band bottom. (+1/−2) isn't settled: at a charge of −1, a further hole may well be held like the one before it, but this method can't show by how much. The charge of +1 may not be stable at all, since the state at a charge of −1 may lie lower. (−2/−3) lies 2.21 eV above the valence-band top and 2.42 eV below the conduction-band bottom.", "Counting from the valence-band top, the study from r²SCAN's energies, in the same gap, has (+2/+1) at 1.01 eV; (+1/−2) unsettled at 1.45 eV; (−2/−3) at 2.66 eV. That study's energy at a charge of −2 isn't plain r²SCAN's, whose self-interaction tends to spread a carrier. The trapped hole's energy is taken from its orbital, as calculated in the same structure without that carrier. Not all of that study's levels are settled.", "At a charge of −3, its 6 nearest O (at first 1.87 to 2.00 Å away) move by up to 0.4 Å outwards. At a charge of −2, with one unpaired electron and 82% of the atoms' spin on one O, its 6 nearest O (at first 1.87 to 2.00 Å away) move by up to 0.4 Å outwards. At a charge of +1, one O atom nearby moves 1.8 Å, into the empty site, and then has 2 O at 1.45 to 1.48 Å. At a charge of +2, with one unpaired electron and 73% of the atoms' spin on one O, one O atom nearby moves 1.8 Å, into the empty site, and then has 2 O at 1.46 Å.", "At a charge of +2, HSE06 leaves a force of 1.2 eV/Å, net of any in the perfect cell, on an atom, so that state might gain up to some tenths of an eV by relaxing. With self-interaction taken out, the study in r²SCAN traps a hole 2.66 eV from the valence-band top, at a charge of −2. Methods can differ by half an eV or more on such a carrier, even on one structure.", "These further numbers aren't settled. By HSE06's own states, at +2, +1, −2 and −3, (+1/−2) lies 1.72 eV above the valence-band top.", "HSE06 often makes so wide a gap too narrow, by a few tenths of an eV or, in the widest, by over 2 eV, so levels may lie further from one edge or both than is given, and one just inside the true gap may be missed."]}, "run_times": {"this_property": ["Our DFT code, r²SCAN single point (20 atoms, 48 k-points): 13 s on 4 vCPUs (AMD EPYC).", "Our DFT code, HSE06 single point with band energies (20 atoms, 3×3×3 k-mesh, bands at 2 k-points): 47 s on 16 vCPUs (AMD EPYC).", "Our DFT code, r²SCAN single point with band energies (20 atoms, 100 k-points, bands at 4 k-points): 10 s on 16 vCPUs (AMD EPYC).", "Our DFT code, r²SCAN DFPT Γ-point phonons, permittivity and Born charges with their ground state (20 atoms, 48 k-points, further k-points of its own for the field's response): 53 s on 16 vCPUs (AMD EPYC).", "pydefect, finite-size charge corrections, 82 runs: 2 to 4 s each on 4 vCPUs, summing to 3.7 min.", "Its runs, timed or not, include those on the perfect crystal, and the semilocal search for the defect's structures."]}}